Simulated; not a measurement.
{"formula": "NaGe3SbTe5", "space_group": "R3m", "property": "orbital make-up of the electronic states", "method": {"name": "r²SCAN+rVV10, with Löwdin's projections of the states", "program": "our DFT code", "known_error": "In our tests on 61 crystals, our DFT code and VASP agreed within 0.05 eV on a centre and 1 point on a share nine times in ten, but another choice of orbitals often changes a share by 10 to 60% of itself, and typically moves a centre by 0.1 eV, or by 0.3 for an early metal's d and 0.7 for a metal's p."}, "notes": ["Our DFT code projects the states on free atoms' orbitals, made orthogonal by Löwdin's method, and our own script averages over energy, so counts and shares are approximate.", "A shell's centre is the mean energy of the middle 80% of its filled states, over all its element's atoms, and its marks are the means around their 10% and 90% points. Its count includes its share of the bonds, so a formally empty shell has one too.", "Energies are from the valence-band top, and states are counted down to −17 eV. A shell may have gaps between its marks, so its centre is a mean and needn't be a level. Weight in a distant band can pull a mark far out, and the centre too.", "The shares of the highest filled and the lowest empty state are means over any states that are degenerate with them. Those within 0.3 eV can differ, since a flatter band nearby can outweigh that state.", "The rest of the states lies in shells that aren't named, such as most elements' outer s, or in no orbital, as between the atoms. Most metals' empty p shells aren't projected on, so their neighbours' counts and shares take in part of that weight.", "These states are calculated without spin–orbit coupling, which would split Sb 5p and Te 5p.", "The remaining notes are on the crystal's structure and ground state.", "Without spin–orbit coupling, a narrow gap in r²SCAN+rVV10 of a compound of Sb, Te, Hg or Tl can be too wide as well as too narrow.", "With spin–orbit coupling a gap in r²SCAN+rVV10 is usually too narrow, so it needn't be nearer the real one than the gap without."], "structure": {"cell": {"a": 4.247, "c": 54.648}, "sites": [["Na", "3a", 0, 0, 0], ["Ge", "3a", 0, 0, 0.1933], ["Ge", "3a", 0, 0, 0.3989], ["Ge", "3a", 0, 0, 0.796], ["Sb", "3a", 0, 0, 0.596], ["Te", "3a", 0, 0, 0.1024], ["Te", "3a", 0, 0, 0.2965], ["Te", "3a", 0, 0, 0.4994], ["Te", "3a", 0, 0, 0.7054], ["Te", "3a", 0, 0, 0.8962]], "relaxed_in": "r²SCAN+rVV10", "starting_structure": "a calculated one, made by putting other elements into a structure from the Materials Project or the Crystallography Open Database and relaxing it with the learned potential PET-OMat"}, "values": {"filled_shells": {"Ge 4s": {"electrons_per_atom": 1.9, "centre_eV": -7.27, "lower_mark_eV": -11.0, "upper_mark_eV": -1.1}, "Ge 4p": {"electrons_per_atom": 2.2, "centre_eV": null, "lower_mark_eV": null, "upper_mark_eV": -1.3}, "Sb 5s": {"electrons_per_atom": 1.9, "centre_eV": -8.73, "lower_mark_eV": -12.3, "upper_mark_eV": -1.4}, "Sb 5p": {"electrons_per_atom": 2.7, "centre_eV": null, "lower_mark_eV": null, "upper_mark_eV": -1.9}, "Te 5s": {"electrons_per_atom": 1.8, "centre_eV": -11.15, "lower_mark_eV": -12.5, "upper_mark_eV": -6.9}, "Te 5p": {"electrons_per_atom": 4.3, "centre_eV": -2.63, "lower_mark_eV": -6.2, "upper_mark_eV": -0.7}}, "shares_within_0.3_eV_of_the_valence_band_top_percent": {"Te 5p": 70, "Ge 4s": 14, "Sb 5s": 6, "Ge 4p": 5, "Sb 5p": 1, "Te 5s": 1, "the rest": 3}, "shares_within_0.3_eV_of_the_conduction_band_bottom_percent": {"Ge 4p": 50, "Sb 5p": 20, "Te 5p": 15, "Te 5s": 7, "Ge 4s": 1, "the rest": 7}, "shares_of_the_highest_filled_state_percent": {"Te 5p": 74, "Ge 4s": 15, "Sb 5s": 6, "Ge 4p": 1, "Te 5s": 1, "the rest": 2}, "shares_of_the_lowest_empty_state_percent": {"Ge 4p": 60, "Sb 5p": 18, "Te 5p": 10, "Te 5s": 8, "the rest": 4}}, "ground_state": {"method": "r²SCAN+rVV10", "program": "our DFT code", "energy_above_hull_meV_per_atom": 30, "magnetic_order": "none"}, "notes_on_the_results": {"notes": ["Part of Ge 4p lies far down, among the s bands, which pull its lower mark down to −10.3 eV, and can pull its centre too, which comes out at −3.70 eV, so neither is given as a value.", "Part of Sb 5p lies far down, among the s bands, which pull its lower mark down to −9.4 eV, and can pull its centre too, which comes out at −3.95 eV, so neither is given as a value."]}, "run_times": {"this_property": ["Our DFT code, r²SCAN+rVV10 single point with density of states (10 atoms, 8×8×8 k-mesh, 15×15×15 k-mesh for the density of states): 66 s on 16 vCPUs (AMD EPYC)."]}}